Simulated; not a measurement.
{"formula": "ScH3", "space_group": "Fm-3m", "property": "Seebeck coefficient against doping and temperature", "of": {"carriers": "holes"}, "method": {"name": "Boltzmann equation at a constant relaxation time, on HSE06's bands with spin–orbit coupling, as our own script fitted them to its levels and r²SCAN's", "program": "The DFT code and BoltzTraP2 26.3.1", "known_error": "In our tests on five undoped semimetals at 300 K, it had the wrong sign in two, and missed the measured coefficients by 8 to 79 μV/K, while it gave another, Fe₂VAl, a false gap of about 1 eV. In later tests with the DFT code on ScAs and WSi₂, whose bands overlap by over 1 eV, it had the right signs, and missed their small coefficients by up to 7 μV/K. Our only test on a doped crystal whose bands overlap by over 0.1 eV in r²SCAN was Cu₃SbSe₄, which is really a semiconductor, and there it missed measured coefficients by up to 370 μV/K."}, "notes": ["BoltzTraP2 interpolated the bands from 619 k-points that symmetry leaves distinct, and misses further points near the edges by about 2 meV.", "Each mass is that of one parabolic band with as many holes and the same conductivity or Seebeck coefficient. Those are of the holes alone, and count the undoped crystal's own among them.", "While one sign of carrier conducts, the coefficient depends on how the relaxation time changes with energy, and not on its length. The second set of values has scattering in proportion to the density of states, which in doped crystals missed measurements by more, nearly always falling short, and sometimes had the wrong sign. Among undoped semimetals it had the measured sign in CoSi, NbP, NbAs, TaAs and ScAs, but on r²SCAN's bands not in Fe₂VAl.", "Doping only moves the Fermi level in the static crystal's bands, which is crude at 10²¹ per cm³. Phonon drag and polarons are left out, and whether the crystal can be so doped or so heated isn't calculated."], "caution": "Some of these results are doubtful; see the notes after them.", "structure": {"cell": {"a": 4.747}, "sites": [["Sc", "4a", 0, 0, 0], ["H", "4b", 0.5, 0.5, 0.5], ["H", "8c", 0.25, 0.25, 0.25]], "relaxed_in": "r²SCAN", "starting_structure": "a calculated one from the Materials Cloud three-dimensional crystals database, as copied in the data set Massive Atomic Diversity"}, "values": {"net_doping_per_cm3": [1e+18, 1e+19, 1e+20, 1e+21], "seebeck_coefficient_microvolt_per_K": {"300 K": [-8, -8, -7, -4], "600 K": [-13, -13, -12, -4], "900 K": [-17, -17, -16, -4]}, "seebeck_coefficient_with_scattering_by_density_of_states_microvolt_per_K": {"300 K": [46, 46, 47, 68], "600 K": [109, 109, 110, 108], "900 K": [116, 116, 115, 98]}, "conductivity_over_relaxation_time_1e18_per_ohm_m_s": {"300 K": [160, 160, 160, 150], "600 K": [160, 160, 160, 150], "900 K": [170, 170, 170, 160]}, "undoped_seebeck_coefficient_microvolt_per_K": {"300 K": -8, "600 K": -13, "900 K": -17}, "undoped_seebeck_coefficient_with_scattering_by_density_of_states_microvolt_per_K": {"300 K": 46, "600 K": 109, "900 K": 116}, "undoped_conductivity_over_relaxation_time_1e18_per_ohm_m_s": {"300 K": 160, "600 K": 160, "900 K": 170}, "undoped_carriers_of_each_sign_per_cm3": {"300 K": 1.5e+21, "600 K": 1.6e+21, "900 K": 1.6e+21}, "fermi_level_below_the_valence_band_top_eV": {"300 K": [0.27, 0.27, 0.28, 0.32], "600 K": [0.29, 0.29, 0.3, 0.35], "900 K": [0.32, 0.32, 0.32, 0.38]}, "conductivity_mass_in_electron_masses": {"300 K": [0.44, 0.44, 0.44, 0.43], "600 K": [0.42, 0.42, 0.42, 0.42], "900 K": [0.42, 0.42, 0.42, 0.42]}, "seebeck_mass_in_electron_masses": {"300 K": [1.3, 1.3, 1.3, 1.1], "600 K": [1.2, 1.2, 1.2, 0.98], "900 K": [1.0, 1.0, 1.0, 0.87]}, "overlap_of_these_bands_eV": 0.42}, "ground_state": {"method": "r²SCAN", "program": "dft", "energy_above_hull_meV_per_atom": 114, "magnetic_order": "none"}, "notes_on_the_results": {"notes": ["The bands are r²SCAN's, corrected by a fit to HSE06's own levels at 84 k-points. Near the edges the fit misses a point that is left out of it by about 17 meV, on average.", "The bands have an overlap of 0.42 eV, against an overlap of 0.34 eV in r²SCAN with spin–orbit coupling. A narrow gap or an overlap can change much with the method, and these results with it.", "Within 0.3 eV of their top, the valence bands have maxima at a point near k = (0.22, 0.22, 0.22) (8 valleys) and at a point near k = (0.26, 0, 0) (6 valleys, 0.02 eV lower). Here k is in the reciprocal axes of the conventional cell. Valleys with a barrier of under 15 meV between them count as one.", "If the real crystal has a gap, even HSE06 may leave it too narrow or closed, since the structure was relaxed without one, which can move the bonds that set it.", "The undoped crystal's own electrons and holes change the coefficient by 10 μV/K or more up to 10²¹ per cm³ at 300 K, up to 10²¹ at 600 K and up to 10²¹ at 900 K, and the second set's often at heavier doping and lower temperature too. Those values, of which some even have their sign reversed, hang on the overlap, and on giving electrons and holes the same relaxation time.", "The undoped values hang on the overlap, and the coefficient above all on the assumption that electrons and holes have the same relaxation time. At 300, 600 and 900 K the two sets disagree even in its sign, so the bands alone don't settle it.", "No doping that was calculated gives the coefficient the carriers' own sign, so they have no power factor.", "The remaining notes are on the crystal's structure and ground state.", "The crystal lies 114 meV per atom above another structure of this formula, one built by analogy with a form of YH₃, in space group P6_3cm."]}, "run_times": {"this_property": ["r²SCAN+SOC single point with band energies, 7 runs (4 atoms, 12×12×12 k-mesh): from 6 s (bands at 26 k-points) to 11 s (bands at 247 k-points) on 4 vCPUs (Intel Xeon), summing to 62 s.", "Gaussian-process model of a hybrid's correction to the bands, 4 runs: 2 s each on 4 vCPUs (Intel Xeon), summing to 8 s.", "HSE06+SOC single point with band energies, 3 runs (4 atoms, 6×6×6 k-mesh, light settings): from 12 s to 18 s (both of those: bands at 20 k-points) on 16 vCPUs (Intel Xeon), summing to 44 s.", "BoltzTraP2, band interpolation and Boltzmann transport (4 atoms, 6 bands, 619 irreducible k-points): 59 s on 4 vCPUs (Intel Xeon).", "BoltzTraP2, band interpolation and search for valleys (4 atoms, 6 bands, 619 irreducible k-points): 59 s on 4 vCPUs (Intel Xeon).", "Together these used 24 vCPU-minutes."]}}